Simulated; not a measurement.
{"formula": "Ti2CoB2", "space_group": "Cmmm", "property": "Bader charges", "method": {"name": "r²SCAN, with Bader's analysis of the density", "program": "our DFT code", "known_error": "In our tests on over 100 crystals, our DFT code's and VASP's mean charges of an element differed by 0.01 e in the median, and by about 0.3 e at most, in perchlorates, where our DFT code's match a calculation with all the electrons."}, "notes": ["A Bader charge is not an oxidation state: in a salt it's usually smaller, and in an alloy it also counts how the atoms share the space.", "Our own script averages the atoms' charges, and gives any maximum of the density on a bond between two like atoms of a non-metal or metalloid to those atoms.", "Electrons between the atoms, as in an electride, count as an atom's unless the density has a maximum there.", "The remaining notes are on the crystal's structure and ground state.", "r²SCAN puts the magnetic metals Cr, Fe and Co too low in energy beside many of their compounds, so one that has been made can seem unstable, most of all where that element is among its competing phases.", "r²SCAN can give a metal moments that are too large, or that the real one lacks, and can choose the wrong order."], "structure": {"cell": {"a": 3.009, "b": 10.887, "c": 3.195}, "sites": [["Ti", "4i", 0, 0.1355, 0], ["Co", "2c", 0.5, 0, 0.5], ["B", "4j", 0, 0.2926, 0.5]], "relaxed_in": "r²SCAN", "starting_structure": "a calculated one from the Open Quantum Materials Database"}, "values": {"mean_charges_e": {"Ti": 1.47, "Co": -0.83, "B": -1.06}, "mean_basin_volumes_Å3": {"Ti": 8.9, "Co": 15.2, "B": 9.6}}, "ground_state": {"method": "r²SCAN", "program": "our DFT code", "energy_above_hull_meV_per_atom": 25, "magnetic_order": "ferromagnetic"}, "run_times": {"this_property": ["Our DFT code, r²SCAN single point with Bader charges (5 atoms, 1,728 k-points, spin-polarised): 51 s on 4 vCPUs (AMD EPYC)."]}}